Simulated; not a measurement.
{"formula": "Ir3S8", "space_group": "R-3", "property": "orbital make-up of the electronic states", "method": {"name": "r²SCAN, with Löwdin's projections of the states", "program": "our DFT code", "known_error": "In our tests on 61 crystals, our DFT code and VASP agreed within 0.05 eV on a centre and 1 point on a share nine times in ten, but another choice of orbitals often changes a share by 10 to 60% of itself, and typically moves a centre by 0.1 eV, or by 0.3 for an early metal's d and 0.7 for a metal's p."}, "notes": ["Our DFT code projects the states on free atoms' orbitals, made orthogonal by Löwdin's method, and our own script averages over energy, so counts and shares are approximate.", "A shell's centre is the mean energy of the middle 80% of its filled states, over all its element's atoms, and its marks are the means around their 10% and 90% points. Its count includes its share of the bonds, so a formally empty shell has one too.", "Energies are from the Fermi level, and states are counted down to −12 eV, or −17 for S 3p. A shell may have gaps between its marks, so its centre is a mean and needn't be a level. Weight in a distant band can pull a mark far out, and the centre too.", "Densities of states are of both spins, and are converged to about 5%, except beside narrow peaks and in dips. Those at the Fermi level are averaged over about 0.1 eV, so beside a steep edge they take in its tail.", "The rest of the states lies in shells that aren't named, such as most elements' outer s, or in no orbital, as between the atoms. Most metals' empty p shells aren't projected on, so their neighbours' counts and shares take in part of that weight.", "These states are calculated without spin–orbit coupling, which would split Ir 5d.", "The remaining notes are on the crystal's structure and ground state.", "The ground state's two gaps alone don't show whether spin–orbit coupling has inverted the bands."], "caution": "The crystal's structure or ground state is in some doubt; see the notes after the results.", "values": {"filled_shells": {"Ir 5d": {"electrons_per_atom": 7.5, "centre_eV": -4.27, "lower_mark_eV": -7.4, "upper_mark_eV": -2.1}, "S 3p": {"electrons_per_atom": 4.2, "centre_eV": -5.31, "lower_mark_eV": -8.6, "upper_mark_eV": -1.9}}, "states_at_the_fermi_level_per_eV_per_atom": 0.052, "mean_states_per_eV_per_atom_in_ranges_from_the_fermi_level": {"−1.5 to 0 eV": 0.19, "−0.3 to 0 eV": 0.23, "0 to 0.3 eV": 0.057, "0 to 1.5 eV": 0.41}, "shares_at_the_fermi_level_percent": {"S 3p": 61, "Ir 5d": 30, "the rest": 9}, "states_at_the_fermi_level_per_eV_per_atom_of_its_element": {"Ir 5d": 0.056, "S 3p": 0.043}}, "structure": {"cell": {"a": 7.993, "c": 9.965}, "sites": [["Ir", "9d", 0.5, 0, 0.5], ["S", "6c", 0, 0, 0.1283], ["S", "18f", 0.0208, 0.264, 0.3679]], "relaxed_in": "r²SCAN", "starting_structure": "a calculated one from the Materials Project"}, "ground_state": {"method": "r²SCAN", "program": "our DFT code", "energy_above_hull_meV_per_atom": 0, "magnetic_order": "antiferromagnetic"}, "notes_on_the_results": {"notes": ["Within 1.5 eV of the Fermi level the density of states, per eV and atom and averaged over about 0.1 eV, is highest (0.97) at the upper end of that range. Within 1.5 eV of the Fermi level it is lowest (0.014) at −0.75 eV.", "The remaining notes are on the crystal's structure and ground state.", "Learned potentials relaxed some other structures of this formula and put them higher, and DFT didn't calculate them, so one may still be lower.", "DFT often gives a metal weak moments that the real one lacks, so this one's may not be real.", "The ground state's bands, in r²SCAN, touch or overlap only slightly, and that functional can close a real gap."]}, "run_times": {"this_property": ["Our DFT code, r²SCAN single point with density of states (22 atoms, 6×6×6 k-mesh, 10×10×10 k-mesh for the density of states, spin-polarised): 35 s on 16 vCPUs (AMD EPYC)."]}}